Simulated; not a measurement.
{"step": "Ni(CH3CH(CH3)NCHCHNC(CH3)CH3)* → Ni* + CH3CH(CH3)NCHCHNC(CH3)CH3*", "face": "NiSi(111)", "about": "Part of a network of reactions for the thermal atomic layer deposition of NiSi on itself. The slab was cut from the crystal at rev-vdW-DF2's lattice (a = 5.156, b = 3.364, c = 5.600 Å), and is 8.2 Å thick, with its lowest 57% of atoms held and Ni and Si outermost. In rev-vdW-DF2 it had the lowest surface energy, by only 1 to 3%, of 39 endings of 9 low-index faces that aren't polar, each in its smallest cell, at chemical potentials midway between those of the film's equilibria with its two neighbouring solids. In rev-vdW-DF2's tests of this slab with Cl, CO and an adatom, a finer k-mesh than the energies' moved an energy of adsorption by up to 0.01 eV (0.8%), a wider cell (where the site was the same) by 0.009 eV (0.7%), and more held layers by 0.03 eV (2.3%), where the percentages are of those energies' mean size.", "method": "Plane-wave PAW DFT in our DFT code. rev-vdW-DF2 made the structures and vibrations, from starts that learned potentials proposed, and r²SCAN+rVV10, optB88-vdW and RPBE are single points on those structures. optB88-vdW is close kin to rev-vdW-DF2, so their agreement shows little, and RPBE has no dispersion, so it binds large fragments too weakly. A star marks what is adsorbed. Each fragment is alone in its cell on a clean face, where a film that grows is crowded and rough. Energies are electronic, with no zero-point energy unless they say so. The slab is Ni56Si64, with its lowest 68 atoms held, in a cell of 1.54 nm² by 25 Å, with a dipole correction. Its k-mesh is 2×2 shifted for structures and 3×3 shifted for energies, which are extrapolated from a Gaussian smearing of 0.2 eV. Each energy had a search for lower electronic states. rev-vdW-DF2's also tested for a magnet, and the other methods have spin only where it found one. Wavenumbers are with the slab held still, so by the reduced mass the stretch of a bond to one of its atoms is too low, by up to about half where that atom is much the lighter. Reactants and products are each at their lowest found, and apart, from runs that aren't among those timed here. Atoms count as bonded within 1.22 times the sum of their covalent radii plus 0.1 Å, and hollows of different stacking aren't told apart.", "search": "The learned potential PET-MAD began 32 scans, and refined the lowest, which it also tried at 24 other places. Another learned potential climbed from 32 copies of the lowest tops. A second search began from a low pose of Ni(CH3CH(CH3)NCHCHNC(CH3)CH3)* that DFT had relaxed. DFT tried 2 of the lowest paths, and a lower one may exist. Moves between sites and conformers are taken to be faster than the step. One calculator jumped between all these structures, which is the likely cause of any warning on its trajectory's energy.", "known_errors": ["Against 15 barriers of small molecules on Ru, Rh, Ir and NiAl, derived from measurements (three are those of functionals that match molecular beams, one of them RPBE), the mean absolute error was 0.41 eV (46% of the mean size) in rev-vdW-DF2, 0.50 (55%) in r²SCAN+rVV10, 0.35 (39%) in optB88-vdW and 0.16 (18%) in RPBE. On average rev-vdW-DF2 put the 7 from the gas 0.56 eV (77%) too low, the 5 splittings on the surface 0.29 eV (31%) too low and the 3 recombinations 0.28 eV (22%) too high. In rev-vdW-DF2, 29 differences between them of over 0.2 eV (0.87 on average) were 58% off, and 86% had the right sign. So rev-vdW-DF2 missed our pass mark (0.2 eV and 25%, with differences under 50% off and 85% right in sign). RPBE met it. Trends between faces are barely tested. No measured case had a halogen, a precursor or a large ligand, or was on Mo or a silicide.", "In all 26 whole reactions that were checked against tabulated enthalpies (of metal halides, carbonyls and RuO₄), all four methods put the way from the gaseous precursor to the film too far uphill, by a mean 1.6 to 1.9 eV a molecule (47% to 57% of the mean size). Their spread doesn't show this error, and how it's shared among the steps is unknown.", "A random 162 steps were searched again on PET-MAD alone, about three times as hard and from another seed. In rev-vdW-DF2 its top was over 0.1 eV lower (about 14% of a typical barrier) in 24, and that much higher in 11. Only 10 of the lower ones were converged saddles that lead to the products, and those were at most 0.5 eV lower.", "As a test of the program alone, VASP made r²SCAN+rVV10 single points on the same structures for 1099 steps of smaller fragments without spin. Its barriers differed from our DFT code's by a mean 0.004 eV (0.6% of their mean size), and by at most 0.03."], "outcome": "The top is a saddle that was converged on DFT's forces, with a negative curvature along its mode. DFT relaxations from its two sides gave the structures before and after it. Those could stop at 0.05 eV/Å, so either may be a shelf and no true minimum.", "top_above_the_reactants_eV": {"rev-vdW-DF2": 0.72, "r²SCAN+rVV10": 0.96, "optB88-vdW": 0.61, "RPBE": 0.4, "range": "0.56 eV, 83% of their mean size (0.35 eV without RPBE)"}, "reaction_energy_eV": {"rev-vdW-DF2": -0.27, "r²SCAN+rVV10": -0.28, "optB88-vdW": -0.24, "RPBE": -0.44, "range": "0.20 eV, 65% of their mean size (0.04 eV without RPBE)", "signs": "agree"}, "rates": {"about": "By transition-state theory, at kT/h over the highest in free energy of the top and the two sides, with no tunnelling, diffusion or count of equivalent paths. Where two fragments meet, a constant is per site, and is to be multiplied by both coverages. The adsorbate's atoms vibrate harmonically on a rigid slab, with imaginary modes and those under 50 cm⁻¹ raised to that, which understates the entropy of what is loosely bound.", "°C": [200, 300, 400], "forward": {"rev-vdW-DF2_zero_point_change_to_the_top_eV": -0.01, "rev-vdW-DF2_prefactor_over_the_top_at_300_°C_per_s": "5.0e+12", "log10_rate_constant_per_s": {"rev-vdW-DF2": [5.1, 6.4, 7.4], "r²SCAN+rVV10": [2.5, 4.3, 5.6], "optB88-vdW": [6.3, 7.4, 8.2], "RPBE": [8.5, 9.3, 9.8], "range": [6.0, 5.0, 4.2], "range_without_RPBE": [3.8, 3.1, 2.6]}}, "backward": {"rev-vdW-DF2_zero_point_change_to_the_top_eV": -0.01, "rev-vdW-DF2_prefactor_over_the_top_at_300_°C_per_s": "2.5e+12", "log10_rate_constant_per_s": {"rev-vdW-DF2": [1.9, 3.7, 5.0], "r²SCAN+rVV10": [-0.8, 1.5, 3.1], "optB88-vdW": [3.4, 5.0, 6.1], "RPBE": [3.5, 5.1, 6.2], "range": [4.3, 3.6, 3.1], "range_without_RPBE": [4.2, 3.5, 3.0]}}}, "in_rev-vdW-DF2": {"apart": {"Ni(CH3CH(CH3)NCHCHNC(CH3)CH3)*": "Ni to 2 Ni and 3 Si; C to 1 Si; N to 1 Si (×2)", "Ni*": "Ni to 3 Ni and 3 Si", "CH3CH(CH3)NCHCHNC(CH3)CH3*": "N to 1 Si; C to 1 Si (×2); N to 1 Ni and 1 Si"}, "along_the_path": {"before": {"eV_against_the_top_on_the_structures_mesh": -0.04, "parting_Ni1–N16_Å": 2.14, "bonded": "Ni to 2 Ni and 3 Si; C to 1 Si; N to 1 Ni; N to 1 Si"}, "top": {"eV_against_the_top_on_the_structures_mesh": 0.0, "parting_Ni1–N16_Å": 2.68, "bonded": "Ni to 3 Ni and 3 Si; C to 1 Si; N to 1 Ni; N to 1 Si"}, "after": {"eV_against_the_top_on_the_structures_mesh": -0.23, "parting_Ni1–N16_Å": 3.69, "bonded": "Ni to 4 Ni and 4 Si; C to 1 Si; N to 1 Ni; N to 1 Si"}}, "at_the_top": {"bonds_to_the_slab_Å": {"Ni1–Si(s)": [2.25, 2.25, 2.29], "Ni1–Ni(s)": [2.43, 2.6, 2.69], "C6–Si(s)": [1.95], "N11–Ni(s)": [1.93], "N16–Si(s)": [1.84]}, "own_bonds_Å": {"C2–C6": 1.53, "C6–C7": 1.53, "C6–N11": 1.49, "N11–C12": 1.33, "C12–C14": 1.39, "C14–N16": 1.36, "N16–C17": 1.5, "C17–C19": 1.52, "C17–C23": 1.53}, "bader_charge_e": -1.57, "bader_charges_e": {"Ni1": -0.25, "C2": 0.02, "C6": -0.28, "C7": 0.01, "N11": -1.07, "C12": 0.51, "C14": 0.41, "N16": -1.34, "C17": 0.3, "C19": 0.02, "C23": 0.02}, "work_function_eV": {"clean": 4.92, "with_it": 4.04}, "d_band_centre_of_the_bonded_atoms_when_clean_eV": -2.14, "largest_move_of_a_slab_atom_Å": 0.66, "wavenumbers_cm-1": "32 69 85 87 107 125 140 171 184 206 212 226 231 231 236 243 260 282 299 330 399 420 432 447 502 593 611 701 727 803 851 872 903 907 918 928 971 973 1026 1095 1101 1114 1128 1143 1161 1244 1285 1295 1338 1349 1357 1357 1369 1410 1422 1425 1430 1430 1439 1441 1446 1462 1487 2868 2912 2918 2938 2942 2975 2984 3000 3004 3006 3009 3011 3014 3018 3080", "structure_Å": "Ni1 0.00 0.00 0.38; C2 0.69 3.60 2.70; H3 1.28 2.79 2.27; H4 0.45 3.35 3.75; H5 1.30 4.51 2.69; C6 -0.61 3.83 1.91; C7 -1.44 4.92 2.59; H8 -1.55 4.73 3.67; H9 -0.95 5.90 2.47; H10 -2.45 5.00 2.15; N11 -1.34 2.54 1.74; C12 -1.80 1.95 2.84; H13 -1.86 2.54 3.76; C14 -2.11 0.60 3.01; H15 -2.36 0.32 4.03; N16 -2.00 -0.42 2.12; C17 -1.97 -1.77 2.77; H18 -1.69 -2.47 1.96; C19 -0.89 -1.89 3.84; H20 0.08 -1.56 3.45; H21 -0.80 -2.95 4.14; H22 -1.12 -1.31 4.75; C23 -3.36 -2.17 3.26; H24 -4.10 -2.09 2.44; H25 -3.70 -1.54 4.09; H26 -3.35 -3.21 3.60; Ni(s) -0.68 -1.67 -1.62; Ni(s) 1.60 -0.24 -1.44; Si(s) 0.88 1.87 -0.63; Si(s) -2.22 -0.36 0.29; Ni(s) -1.54 2.04 -0.11; Si(s) 0.93 -2.03 0.10; Si(s) -0.23 4.11 0.02"}}, "notes": ["Whatever has over nine atoms other than H is in a wider cell than the rest. Each energy is taken against its own cell's clean slab."], "doubts": ["Some of these results are doubtful; see the notes after them."], "notes_on_the_results": {"doubts": ["CH3CH(CH3)NCHCHNC(CH3)CH3* moves an atom of the slab by 0.86 Å, so it doesn't simply lie on the face as that was cut.", "On a rigid slab the saddle has no imaginary mode, so its lowest one is left out of the rates."]}, "run_times": ["a search for a fragment's poses with the learned potential PET-MAD (146 atoms): 1,035 s on 16 vCPUs (AMD EPYC).", "a search for a step's saddles with the learned potential PET-MAD, 2 runs (146 atoms): 3,100 to 3,626 s each on 16 vCPUs (AMD EPYC).", "rev-vdW-DF2 search for a saddle and its ends in our DFT code, with the learned potential PET-MAD choosing the steps, 2 runs (146 atoms): 4,112 to 6,454 s each on 16 vCPUs (AMD EPYC, Intel Xeon).", "rev-vdW-DF2 relaxation of a slab in our DFT code (120 atoms): 55 s on 16 vCPUs (AMD EPYC).", "rev-vdW-DF2 single point on a slab in our DFT code, with a search for lower electronic states, 3 runs (120 to 146 atoms): 33 to 1,036 s each on 16 vCPUs (AMD EPYC).", "r²SCAN+rVV10 single point on a slab in our DFT code, with a search for lower electronic states, 2 runs (120 to 146 atoms): 370 to 388 s each on 16 vCPUs (AMD EPYC, Intel Xeon).", "optB88-vdW single point on a slab in our DFT code, with a search for lower electronic states, 2 runs (120 to 146 atoms): 77 to 115 s each on 16 vCPUs (AMD EPYC).", "RPBE single point on a slab in our DFT code, with a search for lower electronic states, 2 runs (120 to 146 atoms): 73 to 91 s each on 16 vCPUs (AMD EPYC).", "searches for saddles and their ends with a learned potential, and not DFT (146 atoms): 14 s on one shared H100.", "rev-vdW-DF2 force constants of an adsorbate by finite differences in our DFT code, 5 runs (146 atoms): 884 to 2,035 s each on 16 vCPUs (AMD EPYC, Intel Xeon)."]}